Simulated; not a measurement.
{"formula": "Mn2Si(P2O7)2", "space_group": "C2/c", "property": "magnetic ordering temperature, exchange couplings and magnons", "method": {"name": "r²SCAN+U (U = 1.7 eV on Mn) fit to collinear orders' energies, with a classical Monte Carlo", "program": "The DFT code and UppASD 6.0.2", "known_error": "On oxides and fluorides with a U it was mostly too low, and came within a quarter of the measured ordering temperature for 7 of 9 in our first test but only 1 of 11 in a second, where it gave 0.1 to 2 times the measured one, and it was far too high for a ferromagnetic iodide."}, "notes": ["These values belong to the calculated collinear order, which may well not be the real one, and another order would have others.", "The couplings are from the energies of collinear orders, with the relaxed crystal held. 13 runs were made, in cells of up to 84 atoms. The k-meshes have 12 to 25 points.", "The Curie–Weiss temperature is much rougher than an ordering temperature, and can have the wrong sign where couplings compete.", "A coupling's neighbours are the number of such pairs that an atom of its first site has, on average.", "With the same couplings, quantum spins S would have mean-field and Curie–Weiss temperatures (S + 1)/S times as large as these classical ones.", "With a U the couplings and magnons may still be too strong. Classical spins order too low, which can hide that in the temperature.", "The remaining notes are on the crystal's structure and ground state.", "In our tests on oxides of divalent Mn or Ni, the gap in r²SCAN with a U was mostly too narrow, by up to 1.8 eV.", "r²SCAN+U can choose the wrong magnetic order, or give one to a crystal that really has none."], "caution": "Some of these results are doubtful; see the notes after them.", "values": {"neel_temperature_K": 0.97, "mean_field_temperature_K": 11, "curie_weiss_temperature_K": -11, "model_keeps_the_order": true, "magnon_bandwidth_meV": 1.3, "fastest_magnon_speed_km_per_s": 0.18, "mean_spins_with_what_they_induce_μB": {"Mn": 5.0}, "chief_couplings": [{"pair": "Mn–Mn", "distance_Å": 3.43, "neighbours": 1, "spins": "parallel", "J_meV": 0.27}, {"pair": "Mn–Mn", "distance_Å": 3.87, "neighbours": 2, "spins": "opposed", "J_meV": -1.42}, {"pair": "Mn–Mn", "distance_Å": 5.07, "neighbours": 2, "spins": "parallel", "J_meV": -0.06}, {"pair": "Mn–Mn", "distance_Å": 5.26, "neighbours": 1, "spins": "parallel", "J_meV": -0.18}, {"pair": "Mn–Mn", "distance_Å": 6.4, "neighbours": 2, "spins": "opposed", "J_meV": 0.0}]}, "structure": {"cell": {"a": 17.14, "b": 5.072, "c": 12.411, "beta": 103.35}, "sites": [["Mn", "8f", 0.2461, 0.1544, 0.1313], ["Si", "4e", 0, 0.8511, 0.25], ["P", "8f", 0.1218, 0.3583, 0.6324], ["P", "8f", 0.1338, 0.169, 0.4147], ["O", "8f", 0.0433, 0.3363, 0.6765], ["O", "8f", 0.0636, 0.037, 0.3296], ["O", "8f", 0.0914, 0.2156, 0.5153], ["O", "8f", 0.1393, 0.3591, 0.1177], ["O", "8f", 0.153, 0.426, 0.3697], ["O", "8f", 0.1891, 0.1942, 0.7014], ["O", "8f", 0.2015, 0.0238, 0.9529]], "relaxed_in": "r²SCAN+U (U = 1.7 eV on Mn)", "starting_structure": "a measured one from the Crystallography Open Database"}, "ground_state": {"method": "r²SCAN+U", "program": "dft", "energy_above_hull_meV_per_atom": 0, "magnetic_order": "antiferromagnetic"}, "notes_on_the_results": {"notes": ["They are fitted to E = −Σ J e·e over pairs of unit vectors, so a positive J favours parallel spins. There are 7 couplings, out to 8.5 Å, which take in those of longer bonds. Of the couplings, 2 are too small to tell from none, and taken as none. The fit has no separate term for one bond within that reach, at 6.88 Å, so its coupling is either missing or taken in by others. The fit misses the energies by 0.00 meV per spin, where those energies span 2.9 meV per spin.", "All of one atom's couplings add up to: Mn +2.80 meV. In such a sum each counts as positive where it favours this order. In the model, parallel spins lie 2.8 meV per spin above this order, with the structure held.", "In the model this order is stable against every small turn, so no spiral, canting or other order lies lower.", "In one direction its order has next to no stiffness, since its layers or chains are hardly coupled or since couplings cancel, and a lone layer or chain of such spins never quite orders. So the Monte Carlo's figure is only an estimate: the temperature at which the order spreads across the finite sample that was simulated, or across one of its layers. Whether and where the real crystal orders would depend on its anisotropy and on quantum fluctuations, which are left out.", "The magnons are from linear spin-wave theory without anisotropy. The long waves' speed in the slowest direction couldn't be settled."]}, "run_times": {"this_property": ["r²SCAN+U single point, 13 runs (spin-polarised): from 14 s (42 atoms, 25 k-points) to 40 s (84 atoms, 12 k-points) on 16 vCPUs, summing to 5.3 min.", "UppASD, classical Heisenberg Monte Carlo temperature scan with the model's ground state and spin waves, 2 runs (4 spins and 16 couplings per cell, supercells of some thousands of spins): 62 s to 6.9 min each on 16 vCPUs (AMD EPYC).", "Together these used 3.5 vCPU-hours."]}}